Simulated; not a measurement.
{"formula": "SrYMg4", "space_group": "F-43m", "property": "orbital make-up of the electronic states", "method": {"name": "r²SCAN, with Löwdin's projections of the states", "program": "our DFT code", "known_error": "In our tests on 61 crystals, our DFT code and VASP agreed within 0.05 eV on a centre and 1 point on a share nine times in ten, but another choice of orbitals often changes a share by 10 to 60% of itself, and typically moves a centre by 0.1 eV, or by 0.3 for an early metal's d and 0.7 for a metal's p."}, "notes": ["Our DFT code projects the states on free atoms' orbitals, made orthogonal by Löwdin's method, and our own script averages over energy, so counts and shares are approximate.", "A shell's centre is the mean energy of the middle 80% of its filled states, over all its element's atoms, and its marks are the means around their 10% and 90% points. Its count includes its share of the bonds, so a formally empty shell has one too.", "Energies are from the Fermi level, and states are counted down to −17 eV. A shell may have gaps between its marks, so its centre is a mean and needn't be a level. Weight in a distant band can pull a mark far out, and the centre too.", "Densities of states are of both spins, and are converged to about 5%, except beside narrow peaks and in dips. Those at the Fermi level are averaged over about 0.1 eV, so beside a steep edge they take in its tail.", "The empty d shell of Sr is projected on for the shares, and not for the counts.", "The d shells of Sr and Y are wide enough to take in part of the neighbours' states, so their weight in the filled states and at the Fermi level can be too high."], "caution": "Some of these results are doubtful; see the notes after them.", "values": {"filled_shells": {"Y 4d": {"electrons_per_atom": 2.4, "centre_eV": -0.97, "lower_mark_eV": -2.9, "upper_mark_eV": -0.2}}, "states_at_the_fermi_level_per_eV_per_atom": 0.64, "mean_states_per_eV_per_atom_in_ranges_from_the_fermi_level": {"−1.5 to 0 eV": 0.6, "−0.3 to 0 eV": 0.76, "0 to 0.3 eV": 0.62, "0 to 1.5 eV": 0.77}, "shares_at_the_fermi_level_percent": {"Y 4d": 37, "Sr 4d": 21, "the rest": 42}, "states_at_the_fermi_level_per_eV_per_atom_of_its_element": {"Sr 4d": 0.81, "Y 4d": 1.42}}, "structure": {"cell": {"a": 8.796}, "sites": [["Sr", "4a", 0, 0, 0], ["Y", "4c", 0.25, 0.25, 0.25], ["Mg", "16e", 0.6239, 0.6239, 0.6239]], "relaxed_in": "r²SCAN", "starting_structure": "a calculated one from the Alexandria database"}, "ground_state": {"method": "r²SCAN", "program": "our DFT code", "energy_above_hull_meV_per_atom": 31, "magnetic_order": "none"}, "notes_on_the_results": {"notes": ["Within 1.5 eV of the Fermi level the density of states, per eV and atom and averaged over about 0.1 eV, is highest (1.21) at +0.75 eV. It stays above half of that from −0.53 to +1.13 eV. Within 1.5 eV of the Fermi level it is lowest (0.14) at the upper end of that range.", "The rest of the states lies in shells that aren't named, such as most elements' outer s, or in no orbital, as between the atoms. At the Fermi level it is so large that the named shells are a poor description. Most metals' empty p shells aren't projected on, so their neighbours' counts and shares take in part of that weight."]}, "run_times": {"this_property": ["Our DFT code, r²SCAN single point with density of states, 2 runs (6 atoms, 7×7×7 k-mesh, 13×13×13 k-mesh for the density of states): 25 s each on 4 vCPUs (AMD EPYC).", "Of these, the runs added for the analysis of the shells (methods run: r²SCAN) used 1.7 vCPU-minutes.", "Of these, the runs added for the analysis of the Fermi level (methods run: r²SCAN) used 1.7 vCPU-minutes.", "A calculation may also rest on runs that weren't added for it."]}}